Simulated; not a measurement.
{"material": "amorphous Ga₆₀Sn₁₆In₁₃Zn₁₁ oxide", "family": "amorphous oxide semiconductors", "design": {"base": "Ga", "second": "In", "second_percent": 13, "third": "Zn", "third_percent": 11, "fourth": "Sn", "fourth_percent": 16}, "nominal_atomic_percent": {"Ga": 23.76, "In": 5.15, "O": 60.4, "Sn": 6.34, "Zn": 4.36}, "method": "One cell of this glass, which learned potentials quenched from the melt and DFT then relaxed. One cell's values scatter about the glass's. Springs kept the hot anions from pairing. So fast a quench leaves more disorder than a real glass has, and the composition may really crystallise or unmix. VASP then calculated the cells in r²SCAN+rVV10 at one k-point, without spin. A cell counts as relaxed if no force is over 0.15 eV/Å. A learned potential proposes how the ions follow a strain or a field, and directions in which it slides are pinned. That can leave one cell's modulus a fifth too high. The moduli are Voigt's averages, an upper bound. Neighbours are counted within 1.32 times the cation's usual distance to its three nearest anions, and their means are over the cations. The mean bond length averages each kind of bond's median. The formation energy is from the elements' crystals and molecules, whose runs had their own cutoff and k-meshes, with no correction. The electrons' responses are plain r²SCAN's. ε∞ is from our DFT code, by perturbation theory on a 3×3×3 mesh, with the cells as VASP had relaxed them. The ions' part of κ is VASP's, with Born charges from a finite field at one k-point. The spectrum is VASP's, of independent electrons on a 3×3×3 mesh, with the empty bands raised by HSE06's shift. Tauc's line is fitted where α is 30,000 to 200,000 per cm, and no gap is given where it ends well below the cells' lowest transitions. The index is at 633 nm, from our DFT code's ε∞, with that spectrum's dispersion.", "check_against_measurements": {"summary": "Against measurements on dense films and bulk glasses of oxides and oxynitrides, this method's mean error, and its root-mean-square error in a change, were: density 1% low and 5% (45 cases); Young's modulus 18% low and 21% (29 cases); index 1% high and 3% (34 cases); dielectric constant κ 3% low and 37% (76 cases); Tauc gap 13% low and 23% (31 cases, and 1 with no value). Over amorphous materials of all sorts, they were 1% high and 2% for 50 bond lengths, and 1% high and 13% for 53 coordination numbers. No formation energy or thermal conductivity was compared. Those cases had ε∞ from VASP's finite field at one k-point, so the index and κ with our DFT code's ε∞ haven't been compared with measurements.", "properties": {"density": {"bar": "met", "least_change_taken_as_resolved": "12%"}, "Young's modulus": {"bar": "missed, with an error in a change of 21% (23% among films), against a bar of 11% and 64% for predicting no change", "least_change_taken_as_resolved": "26%"}, "refractive index": {"bar": "missed, with an error in a change of 4.1% among films, against a bar of 3.5% and 19% for predicting no change", "least_change_taken_as_resolved": "7%"}, "dielectric constant κ": {"bar": "missed, with an error in a change of 37% (45% among films), against a bar of 15% and 90% for predicting no change", "least_change_taken_as_resolved": "57%"}, "mean bond length": {"bar": "missed, with an error in a change of 2.7% among films, against a bar of 2% and 22% for predicting no change", "least_change_taken_as_resolved": "4%"}, "mean coordination number": {"bar": "missed, with an error in a change of 13% (15% among films), against a bar of 10% and 69% for predicting no change", "least_change_taken_as_resolved": "17%"}}}, "atoms_in_the_cell": {"Ga": 23, "In": 5, "O": 60, "Sn": 7, "Zn": 4}, "density_g_per_cm3": 5.888, "youngs_modulus_gpa": 121.879, "mean_coordination": 4.974, "mean_bond_length_angstrom": 1.987, "formation_energy_ev_per_atom": -1.886, "static_dielectric_constant": 14.344, "refractive_index": 2.029, "bulk_modulus_gpa": 122.132, "shear_modulus_gpa": 45.693, "electronic_dielectric_constant": 3.959, "hse06_gap_between_levels_at_gamma_ev": 2.724, "failures": [], "structure_from_the_learned_potential": {"cubic_cell_side_angstrom": 10.614, "positions_angstrom": {"Ga": [[0.618, 10.186, 1.981], [2.957, 8.692, 3.511], [3.41, 7.493, 0.701], [3.835, 5.285, 7.994], [1.505, 2.795, 3.031], [8.626, 6.521, 2.358], [2.768, 2.658, 9.752], [2.513, 4.9, 1.499], [7.797, 8.533, 10.551], [7.811, 2.618, 5.64], [6.316, 2.348, 0.225], [1.61, 10.078, 9.619], [9.364, 8.001, 7.781], [5.598, 6.436, 2.636], [9.17, 0.981, 0.338], [9.637, 10.502, 5.644], [0.33, 8.083, 4.552], [5.785, 5.212, 10.583], [0.465, 3.09, 5.8], [9.966, 4.147, 0.767], [10.44, 2.019, 8.674], [0.265, 7.425, 0.212], [0.583, 5.052, 8.806]], "In": [[5.19, 0.098, 5.13], [4.921, 3.468, 3.538], [4.808, 10.114, 9.829], [6.147, 7.554, 7.688], [2.015, 7.772, 7.66]], "O": [[9.7, 4.909, 7.741], [5.853, 8.57, 5.835], [2.181, 5.886, 8.684], [3.642, 6.764, 6.734], [3.927, 1.272, 6.582], [8.161, 6.998, 6.357], [2.167, 9.851, 7.839], [6.923, 3.906, 9.93], [6.555, 1.164, 6.368], [2.815, 4.234, 3.349], [1.158, 4.827, 5.801], [9.541, 0.147, 1.932], [10.359, 5.602, 10.345], [8.776, 9.73, 7.12], [1.141, 8.944, 3.14], [6.612, 10.006, 3.656], [3.558, 9.846, 2.043], [8.726, 1.959, 7.856], [1.406, 2.026, 4.654], [5.704, 3.652, 1.554], [0.684, 1.696, 7.005], [6.066, 8.799, 0.445], [4.948, 5.491, 4.089], [3.354, 8.554, 9.827], [5.947, 9.587, 8.228], [3.963, 4.172, 6.385], [4.113, 3.534, 8.862], [3.097, 3.086, 0.9], [0.14, 7.41, 6.437], [7.94, 7.64, 8.935], [9.379, 3.751, 5.329], [5.288, 0.857, 0.817], [2.174, 7.198, 4.45], [0.108, 0.569, 9.727], [1.05, 9.17, 0.508], [1.525, 1.211, 2.033], [4.071, 5.695, 0.691], [7.736, 1.796, 1.375], [2.964, 0.801, 10.053], [1.197, 3.296, 9.062], [6.829, 3.731, 6.87], [4.256, 7.672, 2.462], [5.983, 1.547, 9.002], [4.208, 1.556, 3.539], [0.224, 7.949, 8.969], [9.509, 2.758, 10.289], [9.221, 9.121, 4.408], [1.779, 6.658, 1.142], [9.867, 6.577, 3.95], [0.824, 4.005, 1.848], [7.2, 7.053, 3.43], [5.346, 6.029, 8.829], [3.336, 9.812, 4.974], [0.696, 9.86, 5.575], [9.161, 7.769, 1.061], [8.867, 1.264, 4.815], [6.709, 6.234, 1.188], [8.13, 10.362, 9.974], [6.841, 2.865, 4.078], [8.857, 4.735, 2.079]], "Sn": [[2.153, 0.443, 6.134], [9.761, 5.682, 5.796], [5.189, 2.653, 7.353], [7.502, 8.332, 4.859], [3.509, 1.167, 1.667], [3.08, 5.551, 5.1], [7.448, 0.348, 8.125]], "Zn": [[7.525, 3.495, 2.406], [8.046, 0.686, 3.097], [8.081, 3.893, 8.411], [5.548, 9.542, 2.104]]}}, "structure_relaxed_by_dft": {"cubic_cell_side_angstrom": 10.606, "positions_angstrom": {"Ga": [[0.616, 10.175, 1.978], [2.961, 8.68, 3.503], [3.409, 7.5, 0.699], [3.837, 5.285, 7.996], [1.498, 2.796, 3.03], [8.62, 6.518, 2.354], [2.761, 2.657, 9.751], [2.512, 4.9, 1.505], [7.769, 8.497, 10.545], [7.813, 2.605, 5.659], [6.31, 2.353, 0.239], [1.603, 10.063, 9.6], [9.355, 7.989, 7.774], [5.598, 6.422, 2.624], [9.155, 0.966, 0.334], [9.638, 10.49, 5.647], [0.342, 8.073, 4.554], [5.793, 5.224, 10.569], [0.462, 3.081, 5.798], [9.945, 4.146, 0.756], [10.42, 2.02, 8.666], [0.266, 7.429, 0.217], [0.581, 5.06, 8.797]], "In": [[5.194, 0.096, 5.122], [4.914, 3.463, 3.549], [4.792, 10.113, 9.812], [6.131, 7.547, 7.663], [2.03, 7.779, 7.652]], "O": [[9.683, 4.911, 7.733], [5.847, 8.575, 5.819], [2.184, 5.894, 8.677], [3.667, 6.768, 6.732], [3.927, 1.279, 6.573], [8.152, 6.983, 6.337], [2.185, 9.857, 7.822], [6.91, 3.901, 9.917], [6.555, 1.152, 6.361], [2.802, 4.233, 3.358], [1.161, 4.821, 5.797], [9.523, 0.129, 1.934], [10.338, 5.614, 10.335], [8.749, 9.709, 7.107], [1.145, 8.934, 3.137], [6.616, 10.002, 3.648], [3.551, 9.834, 2.018], [8.709, 1.95, 7.823], [1.417, 2.011, 4.657], [5.712, 3.67, 1.573], [0.695, 1.688, 7.01], [6.031, 8.791, 0.435], [4.939, 5.487, 4.092], [3.34, 8.547, 9.798], [5.928, 9.572, 8.212], [3.961, 4.159, 6.377], [4.112, 3.54, 8.865], [3.111, 3.088, 0.91], [0.143, 7.394, 6.44], [7.922, 7.61, 8.923], [9.367, 3.749, 5.325], [5.283, 0.858, 0.823], [2.178, 7.193, 4.467], [0.097, 0.562, 9.72], [1.069, 9.16, 0.512], [1.519, 1.209, 2.03], [4.082, 5.698, 0.703], [7.73, 1.795, 1.383], [2.957, 0.804, 10.042], [1.187, 3.301, 9.068], [6.816, 3.735, 6.871], [4.252, 7.664, 2.472], [5.966, 1.542, 8.996], [4.202, 1.548, 3.542], [0.231, 7.97, 8.963], [9.478, 2.757, 10.264], [9.222, 9.116, 4.398], [1.778, 6.652, 1.149], [9.874, 6.562, 3.939], [0.818, 3.995, 1.83], [7.195, 7.025, 3.447], [5.35, 6.032, 8.829], [3.34, 9.812, 4.96], [0.707, 9.837, 5.587], [9.159, 7.781, 1.068], [8.89, 1.275, 4.814], [6.735, 6.261, 1.169], [8.11, 10.339, 9.961], [6.826, 2.833, 4.092], [8.849, 4.726, 2.086]], "Sn": [[2.157, 0.449, 6.118], [9.756, 5.677, 5.784], [5.183, 2.654, 7.353], [7.5, 8.332, 4.847], [3.505, 1.167, 1.671], [3.08, 5.544, 5.102], [7.43, 0.339, 8.116]], "Zn": [[7.53, 3.484, 2.438], [8.049, 0.695, 3.105], [8.074, 3.908, 8.41], [5.553, 9.559, 2.095]]}}, "run_times": ["r²SCAN response to a field in our DFT code, 4 runs (96 to 99 atoms): 25 to 28 s each on one H100."]}